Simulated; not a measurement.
{"material": "amorphous Si₄₆N₃₇H₁₇ at 2.351 g/cm³", "family": "covalent amorphous films", "design": {"base": "Si", "second": "H", "second_percent": 17, "third": "N", "third_percent": 37, "fourth": null, "fourth_percent": 0, "packing": 88}, "nominal_atomic_percent": {"H": 17.0, "N": 37.0, "Si": 46.0}, "method": "One cell of this glass, which learned potentials quenched from the melt and DFT then relaxed. One cell's values scatter about the glass's. Springs hindered gas molecules from forming while it was hot, and where there is Si they also hinder any O from bonding to C or H. The density is an input. So fast a quench leaves far more dangling bonds than a real film has, and the composition may really crystallise or unmix. VASP then calculated the cells in r²SCAN+rVV10 at one k-point, without spin. A cell counts as relaxed if no force is over 0.15 eV/Å. A learned potential proposes how the ions follow a strain or a field, and directions in which it slides are pinned. That can leave one cell's modulus a fifth too high. The moduli are Voigt's averages, an upper bound. Neighbours are counted within 0.4 Å of the sum of their covalent radii but not across four-membered rings, and their means are over the atoms other than hydrogen. The mean bond length averages each kind of bond's median, and leaves out bonds to hydrogen. The formation energy is from the elements' crystals and molecules, whose runs had their own cutoff and k-meshes, with no correction. The electrons' responses are plain r²SCAN's. The spectrum is of independent electrons on a finer mesh, with the empty bands raised by HSE06's shift. The index is at 633 nm, from ε∞ in a finite field, with that spectrum's dispersion. A defect's absorption can pull a cell's index below √ε∞.", "check_against_measurements": {"summary": "Against measurements on deposited films, at their measured densities, this method's mean error, and its root-mean-square error in a change, were: Young's modulus 15% high and 31% (9 cases, and 4 with no value); index 31% high and 76% (10 cases, and 7 with no value); dielectric constant κ 4% low and 23% (13 cases, and 1 with no value). Over amorphous materials of all sorts, they were 1% high and 2% for 50 bond lengths, and 1% high and 13% for 53 coordination numbers. The index did no better than predicting no change. No formation energy or thermal conductivity was compared.", "properties": {"Young's modulus": {"bar": "missed, with an error in a change of 31%, against a bar of 22% and 143% for predicting no change", "least_change_taken_as_resolved": "37%"}, "dielectric constant κ": {"bar": "missed, with an error in a change of 23%, against a bar of 15% and 40% for predicting no change", "least_change_taken_as_resolved": "27%"}, "mean bond length": {"bar": "missed, with an error in a change of 2.7% among films, against a bar of 2% and 22% for predicting no change", "least_change_taken_as_resolved": "4%"}, "mean coordination number": {"bar": "missed, with an error in a change of 13% (15% among films), against a bar of 10% and 69% for predicting no change", "least_change_taken_as_resolved": "17%"}}, "failed": {"refractive index": "an error in a change of 76%, against a bar of 3.5% and 18% for predicting no change"}}, "atoms_in_the_cell": {"H": 19, "N": 41, "Si": 51}, "density_g_per_cm3": 2.351, "youngs_modulus_gpa": 141.499, "mean_coordination": 3.522, "mean_bond_length_angstrom": 1.879, "formation_energy_ev_per_atom": -0.597, "pressure_gpa": -4.142, "bulk_modulus_gpa": 83.776, "shear_modulus_gpa": 58.063, "hse06_gap_between_levels_at_gamma_ev": 0.436, "failures": ["It gave no response to a field. Its ε∞ was very uneven or far too large, as a level in the gap can make it, and is left out."], "structure_from_the_learned_potential": {"cubic_cell_side_angstrom": 11.268, "positions_angstrom": {"H": [[3.57, 5.01, 7.789], [8.809, 0.35, 4.312], [6.248, 3.271, 6.61], [9.308, 3.426, 1.427], [2.43, 1.862, 2.336], [10.3, 5.081, 1.864], [8.925, 9.063, 9.575], [3.133, 0.367, 0.655], [7.689, 4.744, 0.011], [7.553, 4.14, 8.491], [0.688, 2.064, 6.629], [0.16, 7.545, 1.495], [10.819, 5.71, 0.264], [2.397, 6.007, 0.3], [2.463, 9.471, 11.039], [9.592, 8.46, 0.447], [3.148, 10.605, 2.816], [1.556, 3.991, 2.421], [0.325, 1.971, 3.084]], "N": [[7.662, 0.141, 1.989], [4.162, 6.324, 2.35], [8.873, 1.5, 8.391], [4.451, 3.683, 3.485], [4.152, 8.607, 4.256], [5.62, 9.492, 1.681], [0.092, 6.432, 3.841], [8.772, 2.809, 2.041], [7.877, 1.7, 10.938], [8.627, 10.046, 7.228], [4.317, 7.618, 11.041], [7.092, 0.887, 6.354], [8.959, 7.13, 2.828], [1.98, 7.844, 9.105], [6.498, 10.297, 4.195], [5.12, 10.008, 6.509], [11.218, 10.602, 5.796], [6.955, 2.639, 4.141], [1.07, 7.164, 6.439], [3.886, 7.469, 7.058], [5.141, 5.364, 5.679], [6.746, 11.137, 9.112], [9.169, 4.623, 4.078], [4.692, 4.663, 0.615], [1.178, 3.894, 8.402], [10.512, 2.814, 10.278], [1.989, 8.227, 3.168], [3.804, 0.852, 7.565], [9.614, 6.086, 6.606], [2.689, 5.778, 4.585], [8.792, 3.298, 6.272], [5.105, 1.201, 2.248], [2.889, 3.204, 5.905], [4.717, 1.194, 5.001], [2.395, 9.73, 7.073], [6.855, 5.012, 2.591], [4.323, 9.632, 9.152], [0.304, 4.47, 5.715], [5.093, 2.096, 10.044], [6.451, 7.485, 3.594], [6.993, 7.156, 0.694]], "Si": [[7.269, 2.54, 5.838], [3.815, 6.216, 0.638], [4.865, 8.381, 5.976], [5.319, 2.164, 3.701], [9.978, 5.783, 3.112], [10.167, 9.275, 10.616], [1.062, 5.956, 5.168], [4.085, 3.269, 11.092], [5.688, 9.0, 3.356], [6.403, 0.941, 10.464], [2.668, 9.668, 3.873], [5.122, 4.833, 2.326], [6.295, 6.755, 5.219], [10.232, 6.04, 10.216], [10.692, 7.481, 7.048], [5.876, 11.222, 5.532], [3.234, 1.415, 5.932], [10.78, 4.072, 9.086], [0.633, 2.027, 11.012], [3.692, 1.571, 1.328], [2.277, 8.001, 7.382], [7.924, 3.745, 3.221], [7.862, 0.247, 7.758], [6.733, 5.642, 8.557], [6.049, 11.214, 1.393], [8.098, 10.634, 3.475], [3.795, 4.458, 4.948], [4.643, 5.893, 7.299], [7.756, 6.107, 10.692], [9.989, 9.521, 6.113], [0.312, 7.924, 2.923], [9.476, 8.717, 3.675], [3.965, 2.0, 8.77], [8.594, 1.316, 1.209], [1.046, 2.665, 1.994], [9.362, 1.508, 10.05], [2.234, 3.155, 9.628], [9.796, 4.59, 5.675], [0.194, 7.809, 9.307], [7.927, 8.68, 8.063], [3.216, 8.623, 10.094], [1.277, 3.415, 6.679], [6.098, 9.516, 9.406], [10.548, 0.144, 0.223], [7.978, 6.678, 6.869], [5.847, 8.411, 0.262], [3.231, 7.09, 3.56], [3.876, 10.393, 7.667], [1.614, 10.674, 5.76], [8.972, 3.161, 7.954], [7.361, 6.706, 2.361]]}}, "structure_relaxed_by_dft": {"cubic_cell_side_angstrom": 11.268, "positions_angstrom": {"H": [[3.377, 5.146, 7.788], [8.887, 0.224, 4.354], [6.276, 3.307, 6.567], [9.193, 3.473, 1.31], [2.475, 1.837, 2.349], [10.313, 5.034, 1.866], [8.946, 9.743, 10.003], [3.149, 0.323, 0.657], [7.642, 4.698, 11.232], [7.875, 3.583, 8.688], [0.662, 2.04, 6.579], [0.178, 7.549, 1.469], [10.697, 5.678, 0.226], [2.342, 5.972, 0.315], [2.442, 9.526, 11.048], [9.685, 8.569, 0.593], [3.087, 10.607, 2.811], [1.87, 4.126, 2.323], [0.395, 2.351, 3.118]], "N": [[7.691, 0.158, 2.028], [4.131, 6.32, 2.36], [9.071, 1.299, 8.378], [4.457, 3.686, 3.498], [4.133, 8.628, 4.234], [5.652, 9.494, 1.672], [0.061, 6.423, 3.837], [8.728, 2.844, 1.969], [7.997, 1.529, 10.914], [8.571, 9.949, 7.176], [4.256, 7.63, 11.069], [7.104, 0.872, 6.371], [8.938, 7.089, 2.827], [1.909, 7.912, 9.107], [6.497, 10.286, 4.2], [5.07, 10.039, 6.499], [11.185, 10.539, 5.779], [6.972, 2.593, 4.118], [0.991, 7.173, 6.456], [3.785, 7.531, 6.975], [5.054, 5.415, 5.69], [6.741, 11.111, 9.086], [9.147, 4.593, 4.095], [4.676, 4.671, 0.625], [1.196, 3.829, 8.391], [10.538, 2.811, 10.276], [1.954, 8.226, 3.205], [3.824, 0.914, 7.576], [9.548, 6.042, 6.616], [2.643, 5.776, 4.58], [8.843, 3.197, 6.267], [5.114, 1.226, 2.197], [2.868, 3.195, 5.876], [4.725, 1.191, 4.979], [2.352, 9.797, 7.096], [6.84, 4.993, 2.588], [4.322, 9.617, 9.144], [0.287, 4.48, 5.732], [5.188, 2.105, 10.102], [6.412, 7.458, 3.589], [6.952, 7.117, 0.68]], "Si": [[7.283, 2.522, 5.834], [3.766, 6.205, 0.646], [4.832, 8.422, 5.954], [5.323, 2.159, 3.682], [9.96, 5.734, 3.119], [10.205, 9.396, 10.738], [1.025, 5.974, 5.185], [4.155, 3.269, 11.024], [5.687, 8.996, 3.352], [6.448, 0.925, 10.446], [2.641, 9.675, 3.89], [5.103, 4.833, 2.33], [6.261, 6.743, 5.239], [10.155, 6.041, 10.158], [10.593, 7.471, 7.065], [5.877, 11.225, 5.543], [3.261, 1.417, 5.952], [10.802, 4.038, 9.039], [0.701, 2.153, 11.04], [3.715, 1.565, 1.239], [2.198, 8.06, 7.371], [7.916, 3.722, 3.21], [7.902, 0.171, 7.751], [6.482, 5.71, 8.547], [6.102, 11.213, 1.38], [8.101, 10.586, 3.484], [3.764, 4.46, 4.955], [4.513, 5.962, 7.309], [7.638, 6.065, 10.632], [9.926, 9.468, 6.048], [0.292, 7.9, 2.909], [9.446, 8.674, 3.636], [4.262, 2.301, 8.554], [8.675, 1.294, 1.228], [1.228, 2.833, 1.984], [9.502, 1.394, 10.055], [2.302, 3.071, 9.572], [9.778, 4.548, 5.701], [0.103, 7.872, 9.314], [8.024, 8.56, 8.113], [3.177, 8.655, 10.095], [1.262, 3.393, 6.662], [6.121, 9.473, 9.373], [10.744, 0.216, 0.389], [7.884, 6.542, 6.921], [5.82, 8.395, 0.248], [3.203, 7.089, 3.574], [3.852, 10.456, 7.693], [1.573, 10.676, 5.772], [9.049, 2.995, 7.952], [7.331, 6.683, 2.353]]}}, "run_times": ["melt and quenches on learned NEPs in LAMMPS, and an anneal on PET-MAD-S 1.6, 6 runs (111 to 115 atoms): 5,783 to 6,408 s each on 4 vCPUs (AMD EPYC).", "r²SCAN+rVV10 relaxation in VASP, 6 runs (111 to 115 atoms): 316 to 1,065 s each on 16 vCPUs (AMD EPYC, Intel Xeon).", "r²SCAN response to a field in VASP, 4 runs (111 to 115 atoms): 685 to 1,385 s each on 16 vCPUs (AMD EPYC, Intel Xeon).", "r²SCAN response to a field in VASP (again, by damped steps, as the Born charges had missed their sum rule), 2 runs (111 to 115 atoms): 4,444 to 5,120 s each on 16 vCPUs (AMD EPYC).", "r²SCAN+rVV10 force constants in VASP, 4 runs (111 to 115 atoms): 518 to 806 s each on 16 vCPUs (AMD EPYC, Intel Xeon).", "r²SCAN+rVV10 elastic constants in VASP, 6 runs (111 to 115 atoms): 725 to 1,222 s each on 16 vCPUs (AMD EPYC, Intel Xeon).", "HSE06 levels in VASP, 4 runs (111 to 115 atoms): 131 to 174 s each on 16 vCPUs (AMD EPYC, Intel Xeon).", "r²SCAN optical spectrum in VASP, 4 runs (111 to 115 atoms): 432 to 523 s each on 16 vCPUs (AMD EPYC, Intel Xeon)."]}